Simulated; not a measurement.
{"material": "amorphous Sc₀.₈Ta₀.₂O₁.₂₄N₀.₃₁ on Si₃Ge", "family": "amorphous insulators on silicon, germanium and other cubic channels", "design": {"channel": "Si3Ge", "host": "Sc", "guest": "Ta", "share": 0.2, "nitrogen": 0.2}, "what": "one periodic stack of amorphous Sc₀.₈Ta₀.₂O₁.₂₄N₀.₃₁ and Si₃Ge(001), with two interfaces", "formula": "Sc40Ta10Ge24N18O74Si64", "method": "A stack is periodic, with two abrupt interfaces on Si₃Ge(001), and has no native oxide, interlayer, hydrogen or fixed charge. The insulator has just enough extra anions to take the electrons of the faces' cut bonds. The channel is an unstrained, ordered cell of eight atoms, and not a random alloy. The insulator was melted and quenched between the faces by the learned potential PET-MAD, with every mass set to 25 u, under restraints that keep the channel whole, its back bonds free of anions, the anions apart and the film unpolarised. Then r²SCAN relaxed it for up to about eight steps at one k-point, with the channel's inner planes held, and lined up the two sides by the potentials at their atoms. The insulator's edges are medians over 6 cells of the glass alone, which PET-MAD quenched and r²SCAN relaxed. They are from PBE0 with 1/ε∞ of exact exchange, in one snapshot of PET-MAD's zero-point and 300 K vibrations. The channel's edges are HSE06's at r²SCAN's lattice, with the valence edge raised as spin–orbit coupling raises r²SCAN's. The code is our DFT code, but for the channel's lattice and spin–orbit shift and the glass's ε∞, which are VASP's.", "check_against_measurements": {"summary": "This method failed its check, against internal photoemission from one group on 12 channels and photoemission from seven groups on silicon. Between channels, a change in the insulator's conduction edge over the channel's valence edge was 0.68 eV off (root mean square), where 0.5 was allowed and predicting no change gives 0.70. A change of insulator was 0.69 eV off for electrons, against 0.64, and 0.87 for holes, against 0.92. Without silica, both were about twice as far off as predicting no change. Against internal photoemission, the conduction edges of insulators other than silica lay 0.5 eV too low on silicon, on average, and 0.5 eV too high on germanium. Barriers for holes were 0.7 eV too high on average, and Al₂O₃'s and HfO₂'s on silicon 0.9 to 2.3 eV too high. Nine of the alloy channels weren't compared, SiGe among them. The channel's gap, which the barrier for electrons subtracts, is unchecked, as are the density, the permittivity and the bonds.", "properties": {}}, "caveats": ["The potential feels no long-range field, and it sets where the ions near the interface end up, and so the interface's dipole. Melting eight pairs again in r²SCAN moved their mean barriers by up to 0.7 eV, and the standard errors leave that out.", "A stack has a gap if r²SCAN gives it over 0.3 eV at its one k-point. The others are averaged in, and the mean is unsound if they are the majority.", "By our own rule, a cell is partly crystallised if its cations' strongest Bragg peak is over half a perfect crystal's. Glassy ones have 0.15 to 0.4 of it, and some lie between.", "The hybrid's gaps of these glasses can miss those of real films by about 2 eV either way. Silica's is 9.9 eV against a measured 8.9 (Afanas'ev and Stesmans, 2000)."], "against_photoemission": "This very pair wasn't compared. In the check's Sc₂O₃ on Si, the insulator's conduction edge over the channel's valence edge is 0.33 eV below one group's measured value, and the barrier for holes is 0.51 eV above what follows from that group's gap of the insulator. Nitrogen moves the valence edge, and this design may miss by another amount.", "this_stack": {"electron_barrier_ev": 0.5, "hole_barrier_ev": 3.209, "r2scan_gap_at_one_k_point_ev": 0.719}, "mean_of_all_stacks": {"electron_barrier_ev": 1.305, "hole_barrier_ev": 2.404, "percent_with_a_gap": 70.0}, "partly_crystallised": false, "strongest_bragg_peak_of_the_cations": 0.231, "mean_atom_of_the_channel_faces": {"bonds_to_insulator_anions": 2.0, "bonds_to_insulator_cations": 0.188, "bonds_along_the_face": 0.0, "share_with_under_four_bonds": 0.0}, "largest_force_left_ev_angstrom": 0.044, "quench_ps": 14.1, "structure_from_learned_potential": {"lattice_angstrom": [[10.99, 0.0, 0.0], [0.0, 10.99, 0.0], [0.0, 0.0, 31.926]], "sites_fractional": [["Si", 0.017, 0.0121, 0.4261], ["Si", 0.2339, 0.2123, 0.4422], ["Si", 0.0045, 0.505, 0.4244], ["Si", 0.2133, 0.7079, 0.4388], ["Si", 0.5143, 0.9872, 0.4306], ["Si", 0.8017, 0.3097, 0.4367], ["Si", 0.5176, 0.5251, 0.4336], ["Si", 0.7205, 0.7251, 0.4272], ["Ge", 0.1374, 0.364, 0.3918], ["Si", 0.3791, 0.1211, 0.3929], ["Ge", 0.1257, 0.861, 0.3896], ["Si", 0.3699, 0.6237, 0.3919], ["Ge", 0.6299, 0.3799, 0.3929], ["Si", 0.8776, 0.1396, 0.3913], ["Ge", 0.6275, 0.8699, 0.3827], ["Si", 0.8738, 0.6283, 0.3856], ["Si", 0.004, 0.2516, 0.3455], ["Ge", 0.2534, 0.9988, 0.3466], ["Si", 0.9982, 0.7495, 0.3435], ["Ge", 0.252, 0.4982, 0.3458], ["Si", 0.5016, 0.2486, 0.3483], ["Ge", 0.7554, 0.009, 0.345], ["Si", 0.4909, 0.7464, 0.3445], ["Ge", 0.7495, 0.4992, 0.3438], ["Si", 0.1236, 0.1264, 0.3012], ["Si", 0.3764, 0.3736, 0.3012], ["Si", 0.1236, 0.6264, 0.3012], ["Si", 0.3764, 0.8736, 0.3012], ["Si", 0.6236, 0.1264, 0.3012], ["Si", 0.8764, 0.3736, 0.3012], ["Si", 0.6236, 0.6264, 0.3012], ["Si", 0.8764, 0.8736, 0.3012], ["Si", 0.9986, 0.0014, 0.2591], ["Si", 0.2514, 0.2486, 0.2591], ["Si", 0.9986, 0.5014, 0.2591], ["Si", 0.2514, 0.7486, 0.2591], ["Si", 0.4986, 0.0014, 0.2591], ["Si", 0.7514, 0.2486, 0.2591], ["Si", 0.4986, 0.5014, 0.2591], ["Si", 0.7514, 0.7486, 0.2591], ["Ge", 0.1236, 0.3736, 0.2161], ["Si", 0.3764, 0.1264, 0.2161], ["Ge", 0.1236, 0.8736, 0.2161], ["Si", 0.3764, 0.6264, 0.2161], ["Ge", 0.6236, 0.3736, 0.2161], ["Si", 0.8764, 0.1264, 0.2161], ["Ge", 0.6236, 0.8736, 0.2161], ["Si", 0.8764, 0.6264, 0.2161], ["Si", 0.9986, 0.2486, 0.1721], ["Ge", 0.2514, 0.0014, 0.1721], ["Si", 0.9986, 0.7486, 0.1721], ["Ge", 0.2514, 0.5014, 0.1721], ["Si", 0.4986, 0.2486, 0.1721], ["Ge", 0.7514, 0.0014, 0.1721], ["Si", 0.4986, 0.7486, 0.1721], ["Ge", 0.7514, 0.5014, 0.1721], ["Si", 0.1236, 0.1264, 0.1291], ["Si", 0.3764, 0.3736, 0.1291], ["Si", 0.1236, 0.6264, 0.1291], ["Si", 0.3764, 0.8736, 0.1291], ["Si", 0.6236, 0.1264, 0.1291], ["Si", 0.8764, 0.3736, 0.1291], ["Si", 0.6236, 0.6264, 0.1291], ["Si", 0.8764, 0.8736, 0.1291], ["Si", 0.9999, 0.0006, 0.0853], ["Si", 0.2565, 0.2475, 0.0868], ["Si", 0.0024, 0.4943, 0.0866], ["Si", 0.2502, 0.7519, 0.0835], ["Si", 0.5029, 0.9968, 0.0866], ["Si", 0.7533, 0.2519, 0.0848], ["Si", 0.4936, 0.5078, 0.0852], ["Si", 0.7569, 0.7428, 0.0862], ["Ge", 0.1335, 0.3733, 0.0433], ["Si", 0.378, 0.1201, 0.0442], ["Ge", 0.1098, 0.8651, 0.0391], ["Si", 0.3818, 0.6371, 0.0373], ["Ge", 0.6136, 0.375, 0.0438], ["Si", 0.8927, 0.138, 0.0414], ["Ge", 0.6369, 0.875, 0.044], ["Si", 0.875, 0.6086, 0.0424], ["Si", 0.0419, 0.2372, 0.9947], ["Ge", 0.2341, 0.0126, 0.0007], ["Si", 0.9979, 0.7134, 0.9951], ["Ge", 0.2295, 0.5249, 0.9962], ["Si", 0.519, 0.2236, 0.0015], ["Ge", 0.7501, 0.0248, 0.9998], ["Si", 0.539, 0.7408, 0.9962], ["Ge", 0.7333, 0.4972, 0.9936], ["O", 0.5669, 0.8587, 0.7136], ["Sc", 0.5749, 0.7684, 0.4996], ["O", 0.3689, 0.0088, 0.6984], ["O", 0.4505, 0.8925, 0.4647], ["Sc", 0.1842, 0.081, 0.9146], ["O", 0.1682, 0.3978, 0.7614], ["Sc", 0.7432, 0.7849, 0.9364], ["Sc", 0.1091, 0.0528, 0.5078], ["Sc", 0.8291, 0.6358, 0.5766], ["O", 0.7905, 0.9893, 0.6207], ["O", 0.5171, 0.7122, 0.7863], ["O", 0.5104, 0.93, 0.5438], ["O", 0.4573, 0.4508, 0.4718], ["O", 0.7113, 0.7573, 0.5498], ["Sc", 0.0534, 0.3174, 0.8013], ["O", 0.3773, 0.8012, 0.6113], ["Sc", 0.6843, 0.7435, 0.7471], ["O", 0.4865, 0.8212, 0.8689], ["O", 0.4835, 0.2812, 0.9554], ["Sc", 0.3303, 0.8094, 0.5479], ["O", 0.1629, 0.5327, 0.6657], ["O", 0.5035, 0.1949, 0.5333], ["O", 0.5892, 0.3224, 0.8792], ["O", 0.0014, 0.9572, 0.554], ["Sc", 0.7183, 0.1726, 0.6369], ["O", 0.4758, 0.2158, 0.7491], ["Sc", 0.2193, 0.4197, 0.8916], ["Sc", 0.5497, 0.3138, 0.7993], ["Sc", 0.5152, 0.6606, 0.6018], ["O", 0.3424, 0.5121, 0.8529], ["O", 0.771, 0.0631, 0.8396], ["Ta", 0.873, 0.6802, 0.85], ["Sc", 0.8727, 0.8571, 0.5113], ["O", 0.6875, 0.5574, 0.7291], ["Sc", 0.3894, 0.8213, 0.7521], ["Sc", 0.4119, 0.053, 0.5075], ["N", 0.3035, 0.9655, 0.9505], ["N", 0.7507, 0.4259, 0.9407], ["N", 0.7833, 0.6807, 0.8015], ["N", 0.2037, 0.1619, 0.7891], ["Ta", 0.4229, 0.5629, 0.8056], ["O", 0.4661, 0.6823, 0.5415], ["O", 0.9131, 0.1872, 0.6292], ["Sc", 0.8434, 0.2651, 0.7324], ["O", 0.9457, 0.6928, 0.5288], ["O", 0.9528, 0.9202, 0.7814], ["Sc", 0.6633, 0.4911, 0.8866], ["O", 0.2602, 0.2466, 0.8967], ["O", 0.9967, 0.2114, 0.5329], ["O", 0.0579, 0.3758, 0.8614], ["Ta", 0.9185, 0.3671, 0.5179], ["Ta", 0.3416, 0.07, 0.8146], ["Sc", 0.1702, 0.3109, 0.5507], ["Sc", 0.6623, 0.9134, 0.5779], ["O", 0.8245, 0.8457, 0.8724], ["O", 0.693, 0.6737, 0.8863], ["Ta", 0.8572, 0.0235, 0.8931], ["O", 0.7122, 0.3182, 0.7757], ["O", 0.5858, 0.5005, 0.8214], ["Sc", 0.0631, 0.4645, 0.7166], ["O", 0.5781, 0.0818, 0.4641], ["Ta", 0.8139, 0.0224, 0.7848], ["N", 0.1241, 0.1063, 0.4453], ["Sc", 0.5329, 0.0619, 0.7259], ["O", 0.4134, 0.4325, 0.7696], ["N", 0.1159, 0.3197, 0.6109], ["O", 0.3224, 0.3888, 0.5683], ["O", 0.8343, 0.4975, 0.8563], ["O", 0.5364, 0.0691, 0.9087], ["O", 0.7436, 0.0825, 0.7319], ["Sc", 0.6743, 0.2432, 0.9331], ["O", 0.6932, 0.8945, 0.7864], ["O", 0.9066, 0.7372, 0.9557], ["N", 0.1315, 0.1256, 0.9762], ["N", 0.7871, 0.9719, 0.9449], ["O", 0.8141, 0.7863, 0.7034], ["O", 0.6742, 0.5693, 0.6232], ["Sc", 0.9596, 0.7073, 0.6773], ["N", 0.2744, 0.2246, 0.4952], ["N", 0.866, 0.4468, 0.5663], ["O", 0.8997, 0.5299, 0.6695], ["O", 0.0797, 0.4441, 0.5196], ["Sc", 0.3059, 0.2885, 0.7413], ["O", 0.3939, 0.5583, 0.6316], ["O", 0.9197, 0.7424, 0.6164], ["Ta", 0.1224, 0.7341, 0.7811], ["N", 0.9054, 0.4212, 0.4558], ["Ta", 0.0822, 0.0478, 0.7672], ["O", 0.2594, 0.9731, 0.5297], ["Sc", 0.2616, 0.6791, 0.6457], ["O", 0.1119, 0.7928, 0.6616], ["Sc", 0.7717, 0.4887, 0.7893], ["Sc", 0.8891, 0.0917, 0.5754], ["Sc", 0.9436, 0.3686, 0.6271], ["Sc", 0.6306, 0.7927, 0.8373], ["O", 0.0232, 0.0252, 0.8898], ["Sc", 0.6683, 0.1466, 0.5162], ["Sc", 0.9161, 0.364, 0.9055], ["O", 0.7513, 0.8134, 0.4676], ["O", 0.53, 0.8221, 0.9526], ["Sc", 0.1045, 0.1834, 0.6558], ["N", 0.0386, 0.6991, 0.8312], ["O", 0.4403, 0.1992, 0.8313], ["O", 0.0039, 0.3261, 0.9559], ["O", 0.1759, 0.724, 0.5741], ["N", 0.7354, 0.333, 0.6735], ["O", 0.4481, 0.9752, 0.7807], ["N", 0.3128, 0.0033, 0.8671], ["Sc", 0.4147, 0.3418, 0.5172], ["O", 0.1108, 0.6296, 0.9798], ["O", 0.0977, 0.605, 0.4503], ["Sc", 0.459, 0.8911, 0.6594], ["O", 0.265, 0.4764, 0.9457], ["O", 0.8342, 0.1999, 0.9026], ["O", 0.7755, 0.2701, 0.4875], ["O", 0.7698, 0.9985, 0.5329], ["N", 0.944, 0.1609, 0.779], ["O", 0.6481, 0.6451, 0.9789], ["O", 0.2631, 0.2822, 0.6813], ["O", 0.0885, 0.0675, 0.7101], ["Sc", 0.2708, 0.4073, 0.634], ["Sc", 0.2028, 0.9343, 0.6882], ["N", 0.6473, 0.1485, 0.9881], ["O", 0.9946, 0.3094, 0.6923], ["Ta", 0.4332, 0.9338, 0.9118], ["O", 0.2849, 0.6668, 0.7821], ["O", 0.1462, 0.0115, 0.6325], ["O", 0.3343, 0.7783, 0.6933], ["O", 0.2389, 0.7331, 0.4891], ["O", 0.5904, 0.053, 0.6627], ["Ta", 0.7289, 0.5008, 0.6744], ["Sc", 0.1089, 0.6307, 0.5213], ["Sc", 0.0684, 0.8571, 0.6018], ["N", 0.6097, 0.6392, 0.4507], ["Sc", 0.4392, 0.2219, 0.8961], ["O", 0.7251, 0.1913, 0.5762], ["O", 0.6106, 0.8157, 0.6302], ["N", 0.1935, 0.8935, 0.7649], ["Sc", 0.7197, 0.9098, 0.6711], ["O", 0.9792, 0.949, 0.4716], ["O", 0.0438, 0.656, 0.736], ["O", 0.9265, 0.4184, 0.7645]]}, "structure_after_r2scan": {"lattice_angstrom": [[10.99, 0.0, 0.0], [0.0, 10.99, 0.0], [0.0, 0.0, 31.926]], "sites_fractional": [["Si", 0.0137, 0.0119, 0.4256], ["Si", 0.2291, 0.2112, 0.4421], ["Si", 0.0004, 0.5042, 0.4239], ["Si", 0.2082, 0.7079, 0.4382], ["Si", 0.5081, 0.9842, 0.4302], ["Si", 0.7989, 0.3078, 0.4357], ["Si", 0.5139, 0.521, 0.4336], ["Si", 0.7154, 0.7246, 0.4267], ["Ge", 0.1344, 0.3634, 0.3921], ["Si", 0.3756, 0.12, 0.3935], ["Ge", 0.1211, 0.8601, 0.3896], ["Si", 0.3666, 0.6218, 0.3926], ["Ge", 0.6276, 0.3781, 0.3928], ["Si", 0.8754, 0.139, 0.3911], ["Ge", 0.6246, 0.8696, 0.3826], ["Si", 0.8713, 0.6286, 0.3861], ["Si", 0.0026, 0.2506, 0.3451], ["Ge", 0.2515, 0.9976, 0.3465], ["Si", 0.9961, 0.7476, 0.343], ["Ge", 0.2503, 0.4976, 0.3454], ["Si", 0.5001, 0.2465, 0.348], ["Ge", 0.7543, 0.0081, 0.3446], ["Si", 0.4887, 0.7449, 0.3443], ["Ge", 0.7484, 0.4986, 0.3437], ["Si", 0.1236, 0.1264, 0.3012], ["Si", 0.3764, 0.3736, 0.3012], ["Si", 0.1236, 0.6264, 0.3012], ["Si", 0.3764, 0.8736, 0.3012], ["Si", 0.6236, 0.1264, 0.3012], ["Si", 0.8764, 0.3736, 0.3012], ["Si", 0.6236, 0.6264, 0.3012], ["Si", 0.8764, 0.8736, 0.3012], ["Si", 0.9986, 0.0014, 0.2591], ["Si", 0.2514, 0.2486, 0.2591], ["Si", 0.9986, 0.5014, 0.2591], ["Si", 0.2514, 0.7486, 0.2591], ["Si", 0.4986, 0.0014, 0.2591], ["Si", 0.7514, 0.2486, 0.2591], ["Si", 0.4986, 0.5014, 0.2591], ["Si", 0.7514, 0.7486, 0.2591], ["Ge", 0.1236, 0.3736, 0.2161], ["Si", 0.3764, 0.1264, 0.2161], ["Ge", 0.1236, 0.8736, 0.2161], ["Si", 0.3764, 0.6264, 0.2161], ["Ge", 0.6236, 0.3736, 0.2161], ["Si", 0.8764, 0.1264, 0.2161], ["Ge", 0.6236, 0.8736, 0.2161], ["Si", 0.8764, 0.6264, 0.2161], ["Si", 0.9986, 0.2486, 0.1721], ["Ge", 0.2514, 0.0014, 0.1721], ["Si", 0.9986, 0.7486, 0.1721], ["Ge", 0.2514, 0.5014, 0.1721], ["Si", 0.4986, 0.2486, 0.1721], ["Ge", 0.7514, 0.0014, 0.1721], ["Si", 0.4986, 0.7486, 0.1721], ["Ge", 0.7514, 0.5014, 0.1721], ["Si", 0.1236, 0.1264, 0.1291], ["Si", 0.3764, 0.3736, 0.1291], ["Si", 0.1236, 0.6264, 0.1291], ["Si", 0.3764, 0.8736, 0.1291], ["Si", 0.6236, 0.1264, 0.1291], ["Si", 0.8764, 0.3736, 0.1291], ["Si", 0.6236, 0.6264, 0.1291], ["Si", 0.8764, 0.8736, 0.1291], ["Si", 0.9987, 0.0019, 0.0853], ["Si", 0.2544, 0.2489, 0.0872], ["Si", 0.0016, 0.4946, 0.0869], ["Si", 0.248, 0.753, 0.0838], ["Si", 0.5015, 0.9972, 0.087], ["Si", 0.7525, 0.2524, 0.0852], ["Si", 0.4927, 0.5092, 0.086], ["Si", 0.7549, 0.7441, 0.0866], ["Ge", 0.1316, 0.3739, 0.043], ["Si", 0.3731, 0.1181, 0.0452], ["Ge", 0.1066, 0.8648, 0.039], ["Si", 0.3793, 0.6374, 0.0379], ["Ge", 0.611, 0.3755, 0.0449], ["Si", 0.8906, 0.1394, 0.041], ["Ge", 0.6343, 0.8748, 0.0439], ["Si", 0.8724, 0.6098, 0.0437], ["Si", 0.0389, 0.2386, 0.995], ["Ge", 0.2286, 0.0131, 0.0014], ["Si", 0.9949, 0.712, 0.9964], ["Ge", 0.2286, 0.5257, 0.9971], ["Si", 0.5149, 0.2223, 0.0048], ["Ge", 0.747, 0.0254, 0.0011], ["Si", 0.5342, 0.7419, 0.9972], ["Ge", 0.7304, 0.501, 0.9956], ["O", 0.552, 0.8575, 0.7137], ["Sc", 0.5647, 0.7628, 0.4977], ["O", 0.354, 0.0071, 0.6981], ["O", 0.4443, 0.8897, 0.4648], ["Sc", 0.1747, 0.0816, 0.9149], ["O", 0.1524, 0.3953, 0.7612], ["Sc", 0.7405, 0.7865, 0.9379], ["Sc", 0.0989, 0.0511, 0.5079], ["Sc", 0.8169, 0.6355, 0.575], ["O", 0.7743, 0.9897, 0.6197], ["O", 0.5029, 0.7094, 0.7863], ["O", 0.4943, 0.9285, 0.5447], ["O", 0.4568, 0.448, 0.4731], ["O", 0.6979, 0.7553, 0.5493], ["Sc", 0.039, 0.3173, 0.8023], ["O", 0.3625, 0.7977, 0.6114], ["Sc", 0.6726, 0.7451, 0.7474], ["O", 0.4708, 0.8139, 0.8697], ["O", 0.4776, 0.2799, 0.9588], ["Sc", 0.3191, 0.8089, 0.547], ["O", 0.146, 0.5294, 0.6649], ["O", 0.494, 0.1921, 0.5333], ["O", 0.5813, 0.3276, 0.8846], ["O", 0.9885, 0.9563, 0.5543], ["Sc", 0.7038, 0.1725, 0.6358], ["O", 0.4533, 0.2071, 0.7523], ["Sc", 0.2066, 0.4175, 0.8941], ["Sc", 0.5331, 0.3149, 0.7983], ["Sc", 0.4999, 0.658, 0.6014], ["O", 0.3263, 0.5068, 0.8526], ["O", 0.7552, 0.0676, 0.8411], ["Ta", 0.8604, 0.6824, 0.8498], ["Sc", 0.8629, 0.8587, 0.5101], ["O", 0.676, 0.5592, 0.7288], ["Sc", 0.3743, 0.8176, 0.7526], ["Sc", 0.4019, 0.0524, 0.5068], ["N", 0.2943, 0.9643, 0.9503], ["N", 0.7483, 0.4308, 0.9424], ["N", 0.7693, 0.6821, 0.8015], ["N", 0.1911, 0.1588, 0.7908], ["Ta", 0.4076, 0.5599, 0.8061], ["O", 0.4545, 0.6805, 0.5413], ["O", 0.8984, 0.1861, 0.6294], ["Sc", 0.8276, 0.2658, 0.733], ["O", 0.9356, 0.695, 0.5287], ["O", 0.9349, 0.9221, 0.7822], ["Sc", 0.6549, 0.4943, 0.8892], ["O", 0.2535, 0.2465, 0.8981], ["O", 0.9876, 0.2102, 0.5332], ["O", 0.0467, 0.3747, 0.862], ["Ta", 0.9101, 0.3658, 0.5173], ["Ta", 0.3362, 0.0758, 0.816], ["Sc", 0.1602, 0.3093, 0.55], ["Sc", 0.6479, 0.9106, 0.5761], ["O", 0.8168, 0.8488, 0.8725], ["O", 0.6853, 0.6777, 0.8867], ["Ta", 0.8472, 0.0262, 0.8937], ["O", 0.6957, 0.3209, 0.7756], ["O", 0.5699, 0.4988, 0.8224], ["Sc", 0.0477, 0.4619, 0.7163], ["O", 0.5708, 0.0785, 0.4645], ["Ta", 0.7974, 0.0253, 0.7866], ["N", 0.1206, 0.1035, 0.4463], ["Sc", 0.519, 0.0571, 0.7266], ["O", 0.3982, 0.4301, 0.7695], ["N", 0.1016, 0.3175, 0.6107], ["O", 0.3123, 0.3834, 0.5696], ["O", 0.8222, 0.5, 0.8562], ["O", 0.5259, 0.0657, 0.9101], ["O", 0.7242, 0.0886, 0.7348], ["Sc", 0.6689, 0.2492, 0.9367], ["O", 0.677, 0.8967, 0.7872], ["O", 0.9037, 0.7374, 0.9567], ["N", 0.1267, 0.1255, 0.9766], ["N", 0.7812, 0.9727, 0.9457], ["O", 0.8008, 0.7882, 0.703], ["O", 0.6592, 0.5682, 0.6224], ["Sc", 0.9445, 0.7052, 0.6771], ["N", 0.2659, 0.2271, 0.4958], ["N", 0.8567, 0.4461, 0.5659], ["O", 0.8836, 0.5283, 0.6685], ["O", 0.0715, 0.4443, 0.5198], ["Sc", 0.2872, 0.2846, 0.7415], ["O", 0.3795, 0.5559, 0.6321], ["O", 0.904, 0.7428, 0.6163], ["Ta", 0.1074, 0.7292, 0.7803], ["N", 0.9021, 0.4192, 0.4552], ["Ta", 0.0685, 0.0463, 0.7686], ["O", 0.2492, 0.9735, 0.5302], ["Sc", 0.2467, 0.6766, 0.6455], ["O", 0.0978, 0.7901, 0.6616], ["Sc", 0.757, 0.4895, 0.79], ["Sc", 0.8765, 0.0916, 0.5752], ["Sc", 0.9302, 0.3689, 0.6264], ["Sc", 0.6137, 0.7903, 0.8374], ["O", 0.0129, 0.0303, 0.8894], ["Sc", 0.6591, 0.1478, 0.515], ["Sc", 0.9083, 0.3647, 0.9069], ["O", 0.7403, 0.8136, 0.4678], ["O", 0.5191, 0.8217, 0.9534], ["Sc", 0.0866, 0.1816, 0.6564], ["N", 0.0262, 0.6989, 0.8312], ["O", 0.4378, 0.201, 0.8348], ["O", 0.0052, 0.3275, 0.9551], ["O", 0.1634, 0.7223, 0.5739], ["N", 0.7196, 0.3328, 0.6736], ["O", 0.4313, 0.9706, 0.7816], ["N", 0.3048, 0.0038, 0.8669], ["Sc", 0.4067, 0.3408, 0.518], ["O", 0.1073, 0.6278, 0.9807], ["O", 0.0927, 0.6044, 0.4502], ["Sc", 0.4427, 0.8899, 0.6593], ["O", 0.2653, 0.4786, 0.9461], ["O", 0.8249, 0.202, 0.9045], ["O", 0.77, 0.2691, 0.4868], ["O", 0.7579, 0.9988, 0.5329], ["N", 0.9303, 0.1617, 0.7796], ["O", 0.6437, 0.6471, 0.9793], ["O", 0.2471, 0.2799, 0.6815], ["O", 0.0771, 0.0707, 0.7115], ["Sc", 0.2571, 0.4039, 0.634], ["Sc", 0.1863, 0.9328, 0.689], ["N", 0.6427, 0.1484, 0.9901], ["O", 0.9776, 0.3087, 0.6921], ["Ta", 0.4234, 0.9311, 0.9125], ["O", 0.2707, 0.6644, 0.7821], ["O", 0.1269, 0.0095, 0.6334], ["O", 0.3207, 0.7759, 0.6932], ["O", 0.2308, 0.7343, 0.4891], ["O", 0.5777, 0.0518, 0.6637], ["Ta", 0.7129, 0.5006, 0.6739], ["Sc", 0.0985, 0.631, 0.5201], ["Sc", 0.0538, 0.8532, 0.6013], ["N", 0.6064, 0.6361, 0.4502], ["Sc", 0.4331, 0.2234, 0.9002], ["O", 0.714, 0.1932, 0.5755], ["O", 0.5949, 0.8147, 0.6295], ["N", 0.1729, 0.8891, 0.7632], ["Sc", 0.7038, 0.9062, 0.6691], ["O", 0.9718, 0.9489, 0.4712], ["O", 0.0273, 0.6507, 0.7355], ["O", 0.911, 0.417, 0.7649]]}, "definitions": "The barrier for holes is the channel's valence edge less the insulator's, and that for electrons is the insulator's conduction edge less the channel's. By our own rule, the glass's valence edge passes over one filled level for every 20 anions, which in oxides usually puts it 0.2 to 0.7 eV under the highest, and with nitrogen can put it further. Its conduction edge passes over up to as many empty levels that are spread over fewer than ten atoms.", "run_times": ["r²SCAN and HSE06 on the channel's crystal in our DFT code (8 atoms): 120 s on 16 vCPUs (Intel Xeon).", "melt, quench and vibrations of the glass with PET-MAD, 6 runs (102 atoms): 1,749 to 1,848 s each on 4 vCPUs (AMD EPYC).", "r²SCAN relaxation of the glass in our DFT code, 6 runs (102 atoms): 150 to 607 s each on 16 vCPUs (AMD EPYC).", "levels of the glass in our DFT code, once with HSE06 and twice with dielectric-dependent PBE0, 6 runs (102 atoms): 208 to 422 s each on 16 vCPUs (AMD EPYC, Intel Xeon).", "melt and quench of the insulator on the channel with PET-MAD, 10 runs (230 atoms): 471 to 2,065 s each on 16 vCPUs (AMD EPYC, Intel Xeon).", "r²SCAN relaxation of the stack in our DFT code, 10 runs (230 atoms): 174 to 432 s each on 16 vCPUs (AMD EPYC, Intel Xeon)."]}